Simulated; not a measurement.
{"formula": "TiB2", "space_group": "P6/mmm", "property": "relaxed structure and ground state", "method": {"name": "BEEF-vdW", "program": "VASP 6.6.1", "in_general": "The crystal is relaxed with density functional theory in VASP, a plane-wave PAW code, using BEEF-vdW, a nonlocal van der Waals functional that was trained on molecules, solids and surfaces, with spin. DFT starts from a learned potential's guess (PET-MAD or PET-OMat) where that lies near the starting structure, and from the starting structure too where the guess goes far. A few collinear magnetic orders are tried wherever a moment survives, and the relaxation keeps the starting symmetry unless such an order lowers it. All this is at 0 K, for perfectly ordered crystals, without zero-point energy, spin–orbit coupling or a Hubbard U. VASP gives the energies, forces and stresses, and our own optimiser moves the atoms and the cell, with the stress corrected for the finite cutoff."}, "structure": {"cell": {"a": 3.03, "c": 3.223}, "sites": [["Ti", "1a", 0, 0, 0], ["B", "2d", "1/3", "2/3", 0.5]], "relaxed_in": "BEEF-vdW", "starting_structure": "a measured one from the Crystallography Open Database", "before_relaxation": {"space_group": "P6/mmm", "cell": {"a": 3.029, "c": 3.228}, "sites": [["Ti", "1a", 0, 0, 0], ["B", "2d", "1/3", "2/3", 0.5]]}}, "values": {"volume_Å3_per_atom": 8.54, "density_g_per_cm3": 4.5, "formation_energy_eV_per_atom": -1.061, "band_gap_eV": 0.0, "magnetic_order": "none"}, "measured": ["Measured at an unlisted temperature: a = 3.029 Å and c = 3.228 Å (Möhr et al., Zeitschrift für anorganische und allgemeine Chemie, 1996; COD 2002799). The relaxed volume is 0.1% smaller."], "notes_on_the_results": {"notes": ["Relaxed TiB₂: space group P6/mmm, 3 atoms in the primitive cell, 8.54 Å³ per atom, 4.50 g/cm³", "Neighbours: Ti has 12 B at 2.38 Å and 8 Ti (6 at 3.03 and 2 at 3.22 Å). B has 3 B at 1.75 Å and 6 Ti at 2.38 Å.", "Formation energy: −1.061 eV per atom, from hcp Ti (space group P6_3/mmc) and α-rhombohedral B (space group R-3m).", "Magnetism: no moments. No lower state came from starting with parallel spins.", "Band gap (BEEF-vdW): none, so it is a metal. Its electrons could fill whole bands, but these overlap the next by at least 0.72 eV. The density of states at the Fermi level, averaged over about 0.1 eV, is 0.13 per eV per atom."]}, "run_times": {"this_calculation": ["VASP, BEEF-vdW single point, 3 runs (3 atoms, light settings): from 11 s (1,210 k-points) to 27 s (1,210 k-points, spin-polarised) on 16 vCPUs, summing to 60 s.", "The learned potential PET-OMat, finite-difference Hessian to precondition DFT's relaxation, 2 runs (3 atoms): 9 to 10 s each on 4 vCPUs.", "VASP, BEEF-vdW relaxation, 2 runs (3 atoms): 67 s (5,100 k-points, 3 steps) and 70 s (900 k-points, 4 steps) on 16 vCPUs.", "VASP, BEEF-vdW single point with band energies (3 atoms, 2,028 k-points, bands at 317 k-points): 25 s on 16 vCPUs (Intel Xeon).", "Together these used 60 vCPU-minutes."]}}